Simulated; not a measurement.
{"formula": "Fr2SnS4", "space_group": "C2/m", "property": "Mössbauer parameters", "of": {"nucleus": "119Sn"}, "method": {"name": "r²SCAN+rVV10", "program": "dft", "known_error": "In our tests its isomer shifts missed 27 measured ones by 0.12 mm/s on average, and its splittings were typically a quarter off, and too large for tin(II)."}, "notes": ["The parameters are for atoms at rest. Velocities are for the γ ray of 23.87 keV. The splitting has the sign of eQVzz, for the excited level's tabulated quadrupole moment Q of −132 mb (Stone, IAEA, INDC(NDS)-0833, 2021).", "The isomer shift is against CaSnO₃ or SnO₂, from the density at the nucleus by a straight line that is fitted to the measured shifts of 27 sites. How well it ranks similar crystals hasn't been tested.", "Spin–orbit coupling is left out, which can move the gradients at and beside Sn. In our tests it moved some heavy elements' by next to nothing, and Bi's in Bi₂Se₃ by over half.", "The remaining notes are on the crystal's structure and ground state.", "Rough estimates, from structures that learned potentials relaxed, put some other structures of this formula higher, and DFT didn't calculate them.", "Nearly all the compounds of Fr from which the hull is built are copies of like elements' compounds, so a missing competing phase is likelier than usual.", "The gap in r²SCAN+rVV10 is typically 20 to 30% too narrow, by our tests."], "structure": {"cell": {"a": 15.263, "b": 7.529, "c": 10.104, "beta": 122.44}, "sites": [["Fr", "4i", 0.0832, 0, 0.3499], ["Fr", "4i", 0.3363, 0, 0.209], ["Sn", "4i", 0.341, 0, 0.7928], ["S", "4i", 0.1787, 0, 0.764], ["S", "4i", 0.3752, 0, 0.5946], ["S", "8j", 0.0755, 0.2453, 0.0242]], "relaxed_in": "r²SCAN+rVV10", "starting_structure": "a guess, made by putting other elements into another crystal's structure, with its cell estimated from like compounds, by learned potentials and a fit to DFT's volumes"}, "values": {"sites": {"Sn": {"isomer_shift_mm_per_s": 1.4, "quadrupole_splitting_mm_per_s": 1.45, "Vzz_1e21_V_per_m2": -17.2, "asymmetry": 0.34, "Vzz_axis": "at 24° to its shortest bond (to S)"}}}, "ground_state": {"method": "r²SCAN+rVV10", "program": "dft", "energy_above_hull_meV_per_atom": 16, "magnetic_order": "none"}, "notes_on_the_results": {"notes": ["By Löwdin's projections, Sn's valence shell holds 1.18 s and 2.03 p electrons, of which the p orbital along the axis of Vzz holds 0.70 electrons, and the two across it 0.67 each on average. These counts move charge from anions to cations, so they compare only between sites with like neighbours, and to about 0.03 electron. In our tests an imbalance of under 0.2 electron followed the gradient poorly. In a few test crystals an s electron was worth about +3.6 mm/s of shift, and a p electron −0.4."]}, "run_times": {"this_property": ["r²SCAN+rVV10 single point with electric field gradients (14 atoms, 96 k-points): 18 s on 16 vCPUs (Intel Xeon).", "r²SCAN+rVV10 single point (14 atoms, 96 k-points): 22 s on 16 vCPUs (Intel Xeon).", "Together these used 11 vCPU-minutes."]}}